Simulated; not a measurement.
{"formula": "Bi2InSe4", "space_group": "R-3m", "property": "relaxed structure and formation energy", "method": {"name": "r²SCAN+rVV10", "program": "dft", "known_error": "On layered crystals in our tests, it missed measured formation enthalpies by 0.08 eV per atom and volumes by 1.9% on average. Its competing phases and elements may have used any of our builds. Put on one zero, their energies agreed within 0.13 meV per atom in nine of ten, but about one magnetic run in fifty ended in another state."}, "notes": ["A learned potential took the relaxation's first steps, and DFT finished it. No distortion of lower symmetry was looked for, except any that an order of spins or orbitals brings, so the crystal may be unstable against one.", "The values with spin–orbit coupling rest on a further run, with no atom moved. All the others leave it out. In our tests on four compounds of Pb, formation energies lay 0.12 eV per atom below measured enthalpies on average without the coupling, and 0.03 below with it.", "The hull is built from a list of measured and predicted phases of these elements, in the same method. Most of those were relaxed by a learned potential and then loosely by DFT, which in a few left the potential's cell as it was.", "Without spin–orbit coupling, which lowers free atoms of Tl, Pb, Bi and Po, the cohesive energy is too high.", "The states at the Fermi level are averaged over about 0.1 eV.", "A label such as Se1 counts that element's sites, in the structure's order.", "The formation energy is relative to rhombohedral Bi, fcc In and trigonal Se.", "Our list of phases has no other structure of this formula, so none was compared."], "structure": {"cell": {"a": 4.154, "c": 38.913}, "sites": [["Bi", "6c", 0, 0, 0.4261], ["In", "3a", 0, 0, 0], ["Se", "6c", 0, 0, 0.1322], ["Se", "6c", 0, 0, 0.2917]], "relaxed_in": "r²SCAN+rVV10", "before_relaxation": {"source": "a calculated one from the Alexandria database", "space_group": "R-3m", "cell": {"a": 4.214, "c": 40.253}, "sites": [["Bi", "6c", 0, 0, 0.4239], ["In", "3a", 0, 0, 0], ["Se", "6c", 0, 0, 0.1286], ["Se", "6c", 0, 0, 0.2921]]}}, "values": {"formation_energy_eV_per_atom": -0.441, "energy_above_hull_meV_per_atom": 65, "cohesive_energy_eV_per_atom": 3.09, "band_gap_eV": 0.0, "states_at_fermi_level_per_eV_per_atom": 0.85, "unenhanced_sommerfeld_coefficient_mJ_per_K2_per_mol_of_atoms": 2.0, "density_g_per_cm3": 7.27, "volume_Å3_per_atom": 27.68, "magnetic_order": "none", "formation_energy_with_spin_orbit_eV_per_atom": -0.385, "band_gap_with_spin_orbit_eV": 0.0, "states_at_fermi_level_with_spin_orbit_per_eV_per_atom": 0.83, "dimensions_of_bonding": 2, "is_polar": false, "nearest_neighbours_Å": {"Bi–Se": 2.85, "In–Se": 2.89}, "neighbours": {"Bi": "6 Se (3 at 2.85 and 3 at 3.12 Å) [BiSe₆ octahedron, angles 84 to 94°]", "In": "6 Se at 2.89 Å [InSe₆ octahedron]", "Se1": "3 Bi at 2.85 Å", "Se2": "3 In at 2.89 Å and 3 Bi at 3.12 Å"}, "lowest_mixture_of_other_formulas": [{"formula": "Bi2Se3", "space_group": "R-3m", "share_of_atoms": 0.51, "formation_energy_eV_per_atom": -0.439, "structure_is_from": "the Materials Project"}, {"formula": "BiIn2Se4", "space_group": "P4/nnc", "share_of_atoms": 0.429, "formation_energy_eV_per_atom": -0.594, "structure_is_by_analogy": true}, {"formula": "BiInSe", "space_group": "Pnma", "share_of_atoms": 0.061, "formation_energy_eV_per_atom": -0.452, "structure_is_by_analogy": true}], "energy_above_that_mixture_meV_per_atom": 65}, "notes_on_the_results": {"notes": ["Through its 6 Se, Bi shares edges with 6 Bi and 3 In, and corners with 3 In. Through its 6 Se, In shares edges with 6 Bi and 6 In, and corners with 6 Bi.", "The strongest bonds, judged by their lengths, form layers, and the shortest contact between those is Se–Se at 3.60 Å.", "No lower state came from starting with parallel or opposed spins."]}, "run_times": {"relaxation_and_ground_state": ["The learned potential PET-MAD, first guess at the structure, which DFT may not use (7 atoms): 11 s on 4 vCPUs (Intel Xeon).", "r²SCAN+rVV10 single point, 5 runs (7 atoms): from 7 s (196 k-points, light settings) to 14 s (196 k-points, spin-polarised, light settings) on 4 vCPUs (AMD EPYC), summing to 53 s.", "r²SCAN+rVV10 single point, 3 runs (14 atoms, spin-polarised, light settings): from 5 s (100 k-points) to 11 s (98 k-points) on 16 vCPUs (AMD EPYC), summing to 27 s.", "r²SCAN+rVV10 relaxation, 2 runs (7 atoms): 9 s (432 k-points, 6 steps) and 11 s (196 k-points, 7 steps) on 16 vCPUs (AMD EPYC).", "r²SCAN+rVV10 single point with band energies (7 atoms, 256 k-points, bands at 111 k-points): 7 s on 16 vCPUs (AMD EPYC).", "r²SCAN+rVV10 single point with density of states (7 atoms, 98 k-points, 784-point k-mesh for the density of states): 13 s on 4 vCPUs (AMD EPYC).", "r²SCAN+rVV10+SOC single point with density of states (7 atoms, 98 k-points, 784-point k-mesh for the density of states): 13 s on 16 vCPUs (AMD EPYC).", "Together these used 23 vCPU-minutes."]}}